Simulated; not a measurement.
{"material": "amorphous Zr₀.₉Si₀.₁O₂ on GaP", "family": "amorphous insulators on silicon, germanium and other cubic channels", "design": {"channel": "GaP", "host": "Zr", "guest": "Si", "share": 0.1, "nitrogen": 0}, "what": "one periodic stack of amorphous Zr₀.₉Si₀.₁O₂ and GaP(001), with two interfaces", "formula": "Ga48Zr35O90P40Si4", "method": "A stack is periodic, with two abrupt interfaces on GaP(001), and has no native oxide, interlayer, hydrogen or fixed charge. Both of the channel's faces end in Ga. The insulator has just enough extra anions to take the electrons of the faces' cut bonds. The insulator was melted and quenched between the faces by the learned potential PET-MAD, with every mass set to 25 u, under restraints that keep the channel whole, its back bonds free of anions, the anions apart and the film unpolarised. Then r²SCAN relaxed it for up to about eight steps at one k-point, with the channel's inner planes held, and lined up the two sides by the potentials at their atoms. The insulator's edges are medians over 6 cells of the glass alone, which PET-MAD quenched and r²SCAN relaxed. They are from PBE0 with 1/ε∞ of exact exchange, in one snapshot of PET-MAD's zero-point and 300 K vibrations. The channel's edges are HSE06's at r²SCAN's lattice, with the valence edge raised as spin–orbit coupling raises r²SCAN's. The code is our DFT code, but for the channel's lattice and spin–orbit shift and the glass's ε∞, which are VASP's.", "check_against_measurements": {"summary": "This method failed its check, against internal photoemission from one group on 12 channels and photoemission from seven groups on silicon. Between channels, a change in the insulator's conduction edge over the channel's valence edge was 0.68 eV off (root mean square), where 0.5 was allowed and predicting no change gives 0.70. A change of insulator was 0.69 eV off for electrons, against 0.64, and 0.87 for holes, against 0.92. Without silica, both were about twice as far off as predicting no change. Against internal photoemission, the conduction edges of insulators other than silica lay 0.5 eV too low on silicon, on average, and 0.5 eV too high on germanium. Barriers for holes were 0.7 eV too high on average, and Al₂O₃'s and HfO₂'s on silicon 0.9 to 2.3 eV too high. Nine of the alloy channels weren't compared, SiGe among them. The channel's gap, which the barrier for electrons subtracts, is unchecked, as are the density, the permittivity and the bonds.", "properties": {}}, "caveats": ["The potential feels no long-range field, and it sets where the ions near the interface end up, and so the interface's dipole. Melting eight pairs again in r²SCAN moved their mean barriers by up to 0.7 eV, and the standard errors leave that out.", "A stack has a gap if r²SCAN gives it over 0.3 eV at its one k-point. The others are averaged in, and the mean is unsound if they are the majority.", "By our own rule, a cell is partly crystallised if its cations' strongest Bragg peak is over half a perfect crystal's. Glassy ones have 0.15 to 0.4 of it, and some lie between.", "The hybrid's gaps of these glasses can miss those of real films by about 2 eV either way. Silica's is 9.9 eV against a measured 8.9 (Afanas'ev and Stesmans, 2000)."], "this_stack": {"electron_barrier_ev": 1.071, "hole_barrier_ev": 2.392, "r2scan_gap_at_one_k_point_ev": 2.288}, "mean_of_all_stacks": {"electron_barrier_ev": 1.093, "hole_barrier_ev": 2.37, "percent_with_a_gap": 100.0}, "partly_crystallised": false, "strongest_bragg_peak_of_the_cations": 0.342, "mean_atom_of_the_channel_faces": {"bonds_to_insulator_anions": 2.0, "bonds_to_insulator_cations": 0.0, "bonds_along_the_face": 0.0, "share_with_under_four_bonds": 0.0}, "largest_force_left_ev_angstrom": 0.335, "quench_ps": 13.8, "structure_from_learned_potential": {"lattice_angstrom": [[10.9, 0.0, 0.0], [0.0, 10.9, 0.0], [0.0, 0.0, 29.91]], "sites_fractional": [["Ga", 0.006, 0.0272, 0.45], ["Ga", 0.2479, 0.2293, 0.4527], ["Ga", 0.9915, 0.4721, 0.4547], ["Ga", 0.2169, 0.7045, 0.4631], ["Ga", 0.5412, 0.0466, 0.4609], ["Ga", 0.7714, 0.2519, 0.4486], ["Ga", 0.5544, 0.5148, 0.4638], ["Ga", 0.7517, 0.7368, 0.4564], ["P", 0.1349, 0.372, 0.4095], ["P", 0.3869, 0.1197, 0.4092], ["P", 0.1225, 0.8659, 0.4165], ["P", 0.38, 0.6132, 0.4192], ["P", 0.6351, 0.3803, 0.4085], ["P", 0.8778, 0.125, 0.4008], ["P", 0.6287, 0.88, 0.4163], ["P", 0.8741, 0.6119, 0.4102], ["Ga", 0.0065, 0.2556, 0.3622], ["Ga", 0.2517, 0.9923, 0.3669], ["Ga", 0.998, 0.7484, 0.3669], ["Ga", 0.2575, 0.5019, 0.366], ["Ga", 0.5018, 0.2544, 0.3648], ["Ga", 0.7457, 0.994, 0.3635], ["Ga", 0.4963, 0.7517, 0.3699], ["Ga", 0.7518, 0.5004, 0.3619], ["P", 0.125, 0.125, 0.3189], ["P", 0.375, 0.375, 0.3189], ["P", 0.125, 0.625, 0.3189], ["P", 0.375, 0.875, 0.3189], ["P", 0.625, 0.125, 0.3189], ["P", 0.875, 0.375, 0.3189], ["P", 0.625, 0.625, 0.3189], ["P", 0.875, 0.875, 0.3189], ["Ga", 0.0, 0.0, 0.2733], ["Ga", 0.25, 0.25, 0.2733], ["Ga", 0.0, 0.5, 0.2733], ["Ga", 0.25, 0.75, 0.2733], ["Ga", 0.5, 0.0, 0.2733], ["Ga", 0.75, 0.25, 0.2733], ["Ga", 0.5, 0.5, 0.2733], ["Ga", 0.75, 0.75, 0.2733], ["P", 0.125, 0.375, 0.2278], ["P", 0.375, 0.125, 0.2278], ["P", 0.125, 0.875, 0.2278], ["P", 0.375, 0.625, 0.2278], ["P", 0.625, 0.375, 0.2278], ["P", 0.875, 0.125, 0.2278], ["P", 0.625, 0.875, 0.2278], ["P", 0.875, 0.625, 0.2278], ["Ga", 0.0, 0.25, 0.1822], ["Ga", 0.25, 0.0, 0.1822], ["Ga", 0.0, 0.75, 0.1822], ["Ga", 0.25, 0.5, 0.1822], ["Ga", 0.5, 0.25, 0.1822], ["Ga", 0.75, 0.0, 0.1822], ["Ga", 0.5, 0.75, 0.1822], ["Ga", 0.75, 0.5, 0.1822], ["P", 0.125, 0.125, 0.1367], ["P", 0.375, 0.375, 0.1367], ["P", 0.125, 0.625, 0.1367], ["P", 0.375, 0.875, 0.1367], ["P", 0.625, 0.125, 0.1367], ["P", 0.875, 0.375, 0.1367], ["P", 0.625, 0.625, 0.1367], ["P", 0.875, 0.875, 0.1367], ["Ga", 0.003, 0.9982, 0.0912], ["Ga", 0.2512, 0.2538, 0.0885], ["Ga", 0.0029, 0.4991, 0.0904], ["Ga", 0.2475, 0.7452, 0.0902], ["Ga", 0.4987, 0.0049, 0.0907], ["Ga", 0.7506, 0.2516, 0.092], ["Ga", 0.4981, 0.5005, 0.0878], ["Ga", 0.7467, 0.7523, 0.0917], ["P", 0.1334, 0.389, 0.0391], ["P", 0.371, 0.1243, 0.0424], ["P", 0.1087, 0.8576, 0.047], ["P", 0.3693, 0.6281, 0.038], ["P", 0.6255, 0.3691, 0.0447], ["P", 0.8893, 0.1392, 0.0473], ["P", 0.6346, 0.8876, 0.0454], ["P", 0.8654, 0.6186, 0.0485], ["Ga", 0.9918, 0.2774, 0.9975], ["Ga", 0.2413, 0.9801, 0.006], ["Ga", 0.9671, 0.738, 0.9971], ["Ga", 0.2137, 0.5406, 0.9855], ["Ga", 0.5191, 0.2289, 0.9977], ["Ga", 0.7595, 0.0292, 0.0027], ["Ga", 0.4804, 0.789, 0.0053], ["Ga", 0.7648, 0.4838, 0.0008], ["O", 0.2496, 0.7675, 0.899], ["O", 0.909, 0.1526, 0.8716], ["Zr", 0.5843, 0.4251, 0.9115], ["O", 0.549, 0.996, 0.9014], ["Zr", 0.3572, 0.1409, 0.5533], ["Zr", 0.1127, 0.6481, 0.8961], ["O", 0.4282, 0.1389, 0.8457], ["O", 0.2305, 0.0732, 0.8984], ["O", 0.3317, 0.7975, 0.7531], ["O", 0.4819, 0.5431, 0.5813], ["Zr", 0.1787, 0.2793, 0.633], ["Zr", 0.564, 0.9596, 0.8323], ["O", 0.9578, 0.59, 0.628], ["Zr", 0.336, 0.4759, 0.8628], ["Zr", 0.1522, 0.9758, 0.6181], ["O", 0.5202, 0.3791, 0.8477], ["Zr", 0.8551, 0.5366, 0.8201], ["O", 0.1061, 0.025, 0.9743], ["O", 0.5461, 0.7664, 0.949], ["Zr", 0.1853, 0.2374, 0.7607], ["O", 0.0316, 0.24, 0.9376], ["O", 0.3287, 0.4233, 0.64], ["Zr", 0.6168, 0.6597, 0.5685], ["O", 0.2605, 0.3055, 0.8606], ["O", 0.8659, 0.3537, 0.8304], ["O", 0.5708, 0.4346, 0.7029], ["O", 0.5183, 0.1989, 0.5743], ["O", 0.8373, 0.2215, 0.5668], ["O", 0.2328, 0.5469, 0.5766], ["Zr", 0.6542, 0.2863, 0.546], ["Zr", 0.6402, 0.9292, 0.7272], ["O", 0.6381, 0.1233, 0.9743], ["O", 0.5727, 0.7331, 0.712], ["Zr", 0.2494, 0.9304, 0.7901], ["O", 0.1991, 0.1145, 0.8157], ["O", 0.6791, 0.1186, 0.838], ["O", 0.2972, 0.9501, 0.5688], ["Si", 0.8878, 0.8773, 0.8469], ["O", 0.4972, 0.9392, 0.6855], ["O", 0.6897, 0.5467, 0.9497], ["O", 0.9637, 0.5497, 0.7672], ["Zr", 0.3759, 0.0824, 0.6861], ["O", 0.2701, 0.9102, 0.6659], ["Zr", 0.9149, 0.8903, 0.5411], ["O", 0.8831, 0.3915, 0.9715], ["O", 0.7715, 0.9021, 0.6757], ["O", 0.1118, 0.1458, 0.4762], ["O", 0.6993, 0.5928, 0.8611], ["O", 0.5445, 0.7759, 0.8655], ["O", 0.8787, 0.807, 0.486], ["O", 0.5013, 0.7973, 0.56], ["O", 0.8448, 0.7582, 0.9539], ["O", 0.0034, 0.3971, 0.5687], ["O", 0.6356, 0.8304, 0.7872], ["Zr", 0.989, 0.5268, 0.6985], ["Zr", 0.0648, 0.5782, 0.5619], ["Zr", 0.9074, 0.3395, 0.9003], ["O", 0.775, 0.8007, 0.5747], ["O", 0.4567, 0.5537, 0.902], ["O", 0.1308, 0.7871, 0.7949], ["Zr", 0.98, 0.7721, 0.7549], ["O", 0.8918, 0.9787, 0.8072], ["Si", 0.2844, 0.1591, 0.8591], ["O", 0.3748, 0.9112, 0.8373], ["O", 0.0441, 0.3793, 0.6617], ["O", 0.0932, 0.5842, 0.4911], ["O", 0.7047, 0.5728, 0.7732], ["O", 0.363, 0.8918, 0.9755], ["Zr", 0.5365, 0.2395, 0.8037], ["O", 0.5262, 0.1982, 0.6892], ["O", 0.0726, 0.1214, 0.6513], ["Zr", 0.3913, 0.7718, 0.689], ["O", 0.3597, 0.5865, 0.7174], ["O", 0.0879, 0.6524, 0.9667], ["O", 0.6469, 0.6437, 0.495], ["O", 0.1762, 0.2259, 0.5677], ["Si", 0.3539, 0.5471, 0.6081], ["O", 0.3948, 0.2956, 0.7668], ["Zr", 0.6915, 0.2673, 0.7031], ["O", 0.7212, 0.4262, 0.5882], ["Zr", 0.8531, 0.1679, 0.8012], ["O", 0.4828, 0.3224, 0.9492], ["O", 0.2025, 0.4327, 0.7514], ["O", 0.8468, 0.0281, 0.9476], ["Zr", 0.043, 0.0531, 0.916], ["O", 0.7714, 0.0828, 0.7318], ["O", 0.8107, 0.4377, 0.6864], ["Zr", 0.3831, 0.4068, 0.7099], ["O", 0.8999, 0.3372, 0.481], ["O", 0.8605, 0.6824, 0.7035], ["O", 0.0433, 0.0257, 0.5635], ["O", 0.9522, 0.5271, 0.8823], ["O", 0.2623, 0.255, 0.6958], ["O", 0.0049, 0.212, 0.7619], ["Zr", 0.6816, 0.5858, 0.7019], ["O", 0.7567, 0.8881, 0.8739], ["Zr", 0.5757, 0.6592, 0.8126], ["Zr", 0.8561, 0.7558, 0.6351], ["O", 0.306, 0.7763, 0.5073], ["O", 0.6557, 0.1628, 0.485], ["O", 0.8939, 0.7423, 0.8202], ["O", 0.539, 0.0458, 0.7703], ["O", 0.0043, 0.8856, 0.8813], ["O", 0.8204, 0.2071, 0.6579], ["O", 0.9048, 0.0492, 0.5], ["O", 0.4068, 0.5836, 0.8067], ["O", 0.6888, 0.6527, 0.6346], ["Zr", 0.4068, 0.8544, 0.908], ["O", 0.3445, 0.2462, 0.5015], ["O", 0.1079, 0.6687, 0.7171], ["O", 0.1863, 0.5723, 0.8377], ["O", 0.7015, 0.2781, 0.7702], ["O", 0.2205, 0.5122, 0.9228], ["O", 0.7289, 0.2907, 0.9082], ["Zr", 0.8692, 0.362, 0.6166], ["O", 0.9799, 0.9011, 0.6362], ["O", 0.0003, 0.9321, 0.7271], ["O", 0.0305, 0.7586, 0.5648], ["O", 0.3563, 0.6746, 0.635], ["O", 0.2648, 0.0598, 0.7401], ["O", 0.5778, 0.4082, 0.5091], ["Si", 0.3874, 0.8685, 0.536], ["Zr", 0.7113, 0.0961, 0.9082], ["Zr", 0.7002, 0.7201, 0.9165], ["O", 0.4452, 0.9932, 0.5101], ["Zr", 0.2357, 0.6204, 0.7704], ["O", 0.3065, 0.1273, 0.6254], ["Zr", 0.0027, 0.1956, 0.5338], ["Zr", 0.9077, 0.0365, 0.6829]]}, "structure_after_r2scan": {"lattice_angstrom": [[10.9, 0.0, 0.0], [0.0, 10.9, 0.0], [0.0, 0.0, 29.91]], "sites_fractional": [["Ga", 0.9979, 0.015, 0.4495], ["Ga", 0.2415, 0.221, 0.4558], ["Ga", 0.9931, 0.4731, 0.4531], ["Ga", 0.2202, 0.7045, 0.4601], ["Ga", 0.5453, 0.0376, 0.4614], ["Ga", 0.7684, 0.2534, 0.4463], ["Ga", 0.5459, 0.515, 0.4625], ["Ga", 0.7615, 0.7249, 0.4629], ["P", 0.1381, 0.3688, 0.4104], ["P", 0.3876, 0.1187, 0.4121], ["P", 0.1226, 0.864, 0.4157], ["P", 0.3816, 0.6144, 0.4171], ["P", 0.6328, 0.382, 0.4081], ["P", 0.8755, 0.1222, 0.4007], ["P", 0.6384, 0.874, 0.419], ["P", 0.8747, 0.6116, 0.4101], ["Ga", 0.0066, 0.2544, 0.3628], ["Ga", 0.2516, 0.9941, 0.3672], ["Ga", 0.9977, 0.7474, 0.3661], ["Ga", 0.2572, 0.5007, 0.3657], ["Ga", 0.5003, 0.2528, 0.3653], ["Ga", 0.7442, 0.9919, 0.3636], ["Ga", 0.5, 0.7523, 0.3698], ["Ga", 0.7516, 0.5007, 0.3618], ["P", 0.125, 0.125, 0.3189], ["P", 0.375, 0.375, 0.3189], ["P", 0.125, 0.625, 0.3189], ["P", 0.375, 0.875, 0.3189], ["P", 0.625, 0.125, 0.3189], ["P", 0.875, 0.375, 0.3189], ["P", 0.625, 0.625, 0.3189], ["P", 0.875, 0.875, 0.3189], ["Ga", 0.0, 0.0, 0.2733], ["Ga", 0.25, 0.25, 0.2733], ["Ga", 0.0, 0.5, 0.2733], ["Ga", 0.25, 0.75, 0.2733], ["Ga", 0.5, 0.0, 0.2733], ["Ga", 0.75, 0.25, 0.2733], ["Ga", 0.5, 0.5, 0.2733], ["Ga", 0.75, 0.75, 0.2733], ["P", 0.125, 0.375, 0.2278], ["P", 0.375, 0.125, 0.2278], ["P", 0.125, 0.875, 0.2278], ["P", 0.375, 0.625, 0.2278], ["P", 0.625, 0.375, 0.2278], ["P", 0.875, 0.125, 0.2278], ["P", 0.625, 0.875, 0.2278], ["P", 0.875, 0.625, 0.2278], ["Ga", 0.0, 0.25, 0.1822], ["Ga", 0.25, 0.0, 0.1822], ["Ga", 0.0, 0.75, 0.1822], ["Ga", 0.25, 0.5, 0.1822], ["Ga", 0.5, 0.25, 0.1822], ["Ga", 0.75, 0.0, 0.1822], ["Ga", 0.5, 0.75, 0.1822], ["Ga", 0.75, 0.5, 0.1822], ["P", 0.125, 0.125, 0.1367], ["P", 0.375, 0.375, 0.1367], ["P", 0.125, 0.625, 0.1367], ["P", 0.375, 0.875, 0.1367], ["P", 0.625, 0.125, 0.1367], ["P", 0.875, 0.375, 0.1367], ["P", 0.625, 0.625, 0.1367], ["P", 0.875, 0.875, 0.1367], ["Ga", 0.0027, 0.9982, 0.091], ["Ga", 0.2508, 0.2532, 0.0885], ["Ga", 0.0025, 0.4991, 0.0902], ["Ga", 0.2472, 0.7445, 0.09], ["Ga", 0.4974, 0.0053, 0.0907], ["Ga", 0.7503, 0.2516, 0.0919], ["Ga", 0.4972, 0.5004, 0.0882], ["Ga", 0.7466, 0.7524, 0.092], ["P", 0.1325, 0.3869, 0.039], ["P", 0.3684, 0.1229, 0.042], ["P", 0.1069, 0.8555, 0.0469], ["P", 0.3682, 0.6256, 0.0381], ["P", 0.623, 0.3683, 0.045], ["P", 0.8887, 0.1396, 0.0472], ["P", 0.6343, 0.8879, 0.0457], ["P", 0.8634, 0.6177, 0.0484], ["Ga", 0.9883, 0.2785, 0.9969], ["Ga", 0.2374, 0.9789, 0.0052], ["Ga", 0.9681, 0.7348, 0.9968], ["Ga", 0.2146, 0.5336, 0.9851], ["Ga", 0.5155, 0.2298, 0.9977], ["Ga", 0.7566, 0.0311, 0.0027], ["Ga", 0.4793, 0.7881, 0.0065], ["Ga", 0.7607, 0.4829, 0.0007], ["O", 0.2432, 0.7654, 0.9016], ["O", 0.9003, 0.153, 0.871], ["Zr", 0.577, 0.4264, 0.9118], ["O", 0.5434, 0.9957, 0.9024], ["Zr", 0.3691, 0.1153, 0.5566], ["Zr", 0.109, 0.643, 0.8972], ["O", 0.4194, 0.1359, 0.8457], ["O", 0.2243, 0.0875, 0.9017], ["O", 0.3213, 0.7928, 0.7528], ["O", 0.464, 0.5332, 0.584], ["Zr", 0.1494, 0.2741, 0.6354], ["Zr", 0.5595, 0.9582, 0.8338], ["O", 0.9605, 0.6411, 0.6376], ["Zr", 0.3298, 0.4733, 0.8605], ["Zr", 0.1338, 0.9531, 0.6124], ["O", 0.5092, 0.375, 0.8486], ["Zr", 0.8474, 0.5363, 0.8198], ["O", 0.0996, 0.0221, 0.9745], ["O", 0.5458, 0.7641, 0.9504], ["Zr", 0.1848, 0.2361, 0.7663], ["O", 0.0258, 0.2424, 0.9369], ["O", 0.3069, 0.4201, 0.6414], ["Zr", 0.6143, 0.6297, 0.5705], ["O", 0.2461, 0.3024, 0.8489], ["O", 0.8538, 0.3531, 0.8296], ["O", 0.5547, 0.4301, 0.7033], ["O", 0.5255, 0.1853, 0.5747], ["O", 0.8249, 0.2412, 0.5609], ["O", 0.2153, 0.5384, 0.5751], ["Zr", 0.6376, 0.2902, 0.5419], ["Zr", 0.6225, 0.9283, 0.7279], ["O", 0.6345, 0.1245, 0.9745], ["O", 0.5562, 0.7336, 0.7108], ["Zr", 0.2474, 0.9261, 0.7916], ["O", 0.1885, 0.0984, 0.8183], ["O", 0.6719, 0.1201, 0.8381], ["O", 0.307, 0.9315, 0.5714], ["Si", 0.8806, 0.8807, 0.8465], ["O", 0.4752, 0.9401, 0.6883], ["O", 0.682, 0.5472, 0.9506], ["O", 0.9502, 0.5558, 0.7664], ["Zr", 0.3518, 0.0809, 0.6835], ["O", 0.2542, 0.9146, 0.664], ["Zr", 0.9148, 0.8881, 0.5466], ["O", 0.8778, 0.3908, 0.9713], ["O", 0.7423, 0.9138, 0.6738], ["O", 0.0958, 0.1428, 0.472], ["O", 0.6941, 0.5899, 0.8627], ["O", 0.545, 0.7753, 0.8676], ["O", 0.8941, 0.7732, 0.4965], ["O", 0.5049, 0.7765, 0.5592], ["O", 0.8477, 0.7544, 0.9527], ["O", 0.9381, 0.489, 0.5647], ["O", 0.6228, 0.826, 0.7876], ["Zr", 0.9698, 0.5436, 0.6944], ["Zr", 0.0634, 0.6113, 0.5547], ["Zr", 0.899, 0.3386, 0.8996], ["O", 0.7744, 0.7798, 0.5742], ["O", 0.4513, 0.5563, 0.8988], ["O", 0.1189, 0.7947, 0.795], ["Zr", 0.9649, 0.7783, 0.7563], ["O", 0.8836, 0.9737, 0.8038], ["Si", 0.2759, 0.1567, 0.8584], ["O", 0.3722, 0.9044, 0.8394], ["O", 0.0193, 0.3938, 0.656], ["O", 0.1002, 0.5917, 0.4864], ["O", 0.6891, 0.5685, 0.7751], ["O", 0.3617, 0.8896, 0.9763], ["Zr", 0.5306, 0.2375, 0.8035], ["O", 0.51, 0.1906, 0.6862], ["O", 0.059, 0.1105, 0.6514], ["Zr", 0.3755, 0.7695, 0.6882], ["O", 0.3455, 0.5854, 0.7166], ["O", 0.0875, 0.6433, 0.9677], ["O", 0.6487, 0.6275, 0.4953], ["O", 0.0847, 0.2805, 0.5734], ["Si", 0.3326, 0.5417, 0.6085], ["O", 0.3915, 0.29, 0.7654], ["Zr", 0.6733, 0.2658, 0.6998], ["O", 0.6958, 0.4354, 0.5838], ["Zr", 0.8444, 0.1696, 0.7993], ["O", 0.4745, 0.3268, 0.9502], ["O", 0.2017, 0.4303, 0.7546], ["O", 0.8427, 0.0311, 0.9477], ["Zr", 0.0366, 0.0556, 0.9163], ["O", 0.7634, 0.0899, 0.73], ["O", 0.7928, 0.4472, 0.6809], ["Zr", 0.3659, 0.4047, 0.7097], ["O", 0.9005, 0.3363, 0.4781], ["O", 0.8324, 0.6899, 0.7085], ["O", 0.0592, 0.0391, 0.5597], ["O", 0.9481, 0.5239, 0.8815], ["O", 0.2425, 0.2508, 0.6979], ["O", 0.003, 0.2121, 0.766], ["Zr", 0.664, 0.5823, 0.7047], ["O", 0.7505, 0.8955, 0.874], ["Zr", 0.5653, 0.656, 0.8155], ["Zr", 0.8218, 0.7671, 0.6398], ["O", 0.3082, 0.7681, 0.5059], ["O", 0.6522, 0.165, 0.4839], ["O", 0.8831, 0.7428, 0.8222], ["O", 0.5338, 0.0446, 0.7722], ["O", 0.9973, 0.8939, 0.8802], ["O", 0.8025, 0.2129, 0.6537], ["O", 0.8943, 0.0289, 0.5008], ["O", 0.3984, 0.5817, 0.8062], ["O", 0.671, 0.648, 0.6365], ["Zr", 0.4046, 0.848, 0.9094], ["O", 0.3061, 0.2241, 0.5123], ["O", 0.0954, 0.6728, 0.7193], ["O", 0.1804, 0.5752, 0.838], ["O", 0.6898, 0.2791, 0.768], ["O", 0.2184, 0.504, 0.9217], ["O", 0.7201, 0.2919, 0.9085], ["Zr", 0.856, 0.3762, 0.6096], ["O", 0.9344, 0.9212, 0.6225], ["O", 0.9733, 0.9213, 0.7176], ["O", 0.0695, 0.7954, 0.5687], ["O", 0.3326, 0.6719, 0.6344], ["O", 0.2619, 0.0579, 0.7422], ["O", 0.5404, 0.4021, 0.5068], ["Si", 0.3933, 0.8512, 0.5367], ["Zr", 0.7061, 0.0957, 0.9081], ["Zr", 0.699, 0.7187, 0.9172], ["O", 0.4531, 0.9791, 0.5115], ["Zr", 0.2229, 0.6196, 0.7696], ["O", 0.2834, 0.1329, 0.6187], ["Zr", 0.9857, 0.1926, 0.5279], ["Zr", 0.8877, 0.0446, 0.6777]]}, "definitions": "The barrier for holes is the channel's valence edge less the insulator's, and that for electrons is the insulator's conduction edge less the channel's. By our own rule, the glass's valence edge passes over one filled level for every 20 anions, which in oxides usually puts it 0.2 to 0.7 eV under the highest, and with nitrogen can put it further. Its conduction edge passes over up to as many empty levels that are spread over fewer than ten atoms.", "run_times": ["r²SCAN and HSE06 on the channel's crystal in our DFT code (8 atoms): 15 s on 16 vCPUs (AMD EPYC).", "melt, quench and vibrations of the glass with PET-MAD, 6 runs (99 atoms): 1,009 to 1,249 s each on 4 vCPUs (Intel Xeon).", "r²SCAN relaxation of the glass in our DFT code, 6 runs (99 atoms): 98 to 351 s each on 16 vCPUs (AMD EPYC, Intel Xeon).", "levels of the glass in our DFT code, once with HSE06 and twice with dielectric-dependent PBE0, 6 runs (99 atoms): 183 to 368 s each on 16 vCPUs (AMD EPYC).", "melt and quench of the insulator on the channel with PET-MAD, 10 runs (217 atoms): 1,034 to 1,223 s each on 16 vCPUs (AMD EPYC, Intel Xeon).", "r²SCAN relaxation of the stack in our DFT code, 10 runs (217 atoms): 123 to 203 s each on 16 vCPUs (AMD EPYC)."]}